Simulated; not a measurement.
{"formula": "CaTaIr2Al", "space_group": "I-4m2", "property": "relaxed structure and formation energy", "method": {"name": "r²SCAN", "program": "dft", "known_error": "On alloys and other crystals with few anions or none in our tests, it missed measured formation enthalpies by 0.05 eV per atom and volumes by 1.5% on average. Its competing phases and elements may have used any of our builds. Put on one zero, their energies agreed within 0.13 meV per atom in nine of ten, but about one magnetic run in fifty ended in another state."}, "notes": ["A learned potential took the relaxation's first steps, and DFT finished it. No distortion of lower symmetry was looked for, except any that an order of spins or orbitals brings, so the crystal may be unstable against one.", "The values with spin–orbit coupling rest on a further run, with no atom moved. All the others leave it out.", "The hull is built from a list of measured and predicted phases of these elements, in the same method. Most of those were relaxed by a learned potential and then loosely by DFT, which in a few left the potential's cell as it was.", "In our tests the cohesive energies of 22 transition metals missed by 0.4 eV per atom on average, and a compound carries its elements' errors in proportion.", "The states at the Fermi level are averaged over about 0.1 eV.", "Our list of phases has no other structure of this formula, so none was compared."], "structure": {"cell": {"a": 4.155, "c": 11.151}, "sites": [["Ca", "2a", 0, 0, 0], ["Ta", "2c", 0, 0.5, 0.25], ["Ir", "4e", 0, 0, 0.3835], ["Al", "2d", 0, 0.5, 0.75]], "relaxed_in": "r²SCAN", "before_relaxation": {"source": "a calculated one from the Alexandria database", "space_group": "I-4m2", "cell": {"a": 4.169, "c": 11.282}, "sites": [["Ca", "2a", 0, 0, 0], ["Ta", "2c", 0, 0.5, 0.25], ["Ir", "4e", 0, 0, 0.3834], ["Al", "2d", 0, 0.5, 0.75]]}}, "values": {"formation_energy_eV_per_atom": -0.737, "energy_above_hull_meV_per_atom": 5, "cohesive_energy_eV_per_atom": 6.31, "band_gap_eV": 0.0, "states_at_fermi_level_per_eV_per_atom": 0.69, "unenhanced_sommerfeld_coefficient_mJ_per_K2_per_mol_of_atoms": 1.62, "density_g_per_cm3": 10.91, "volume_Å3_per_atom": 19.25, "magnetic_order": "none", "formation_energy_with_spin_orbit_eV_per_atom": -0.735, "band_gap_with_spin_orbit_eV": 0.0, "states_at_fermi_level_with_spin_orbit_per_eV_per_atom": 0.56, "dimensions_of_bonding": 3, "is_polar": false, "nearest_neighbours_Å": {"Ir–Al": 2.56, "Ta–Ir": 2.56, "Ca–Ir": 3.21}, "neighbours": {"Ca": "8 Ir at 3.21 Å, 4 Ta at 3.48 Å and 4 Al at 3.48 Å", "Ta": "4 Ir at 2.56 Å, 4 Al at 2.94 Å and 4 Ca at 3.48 Å [distorted cuboctahedron]", "Ir": "2 Ta at 2.56 Å, 2 Al at 2.56 Å, 1 Ir at 2.60 Å and 4 Ca at 3.21 Å", "Al": "4 Ir at 2.56 Å, 4 Ta at 2.94 Å and 4 Ca at 3.48 Å [distorted cuboctahedron]"}, "lowest_mixture_of_other_formulas": [{"formula": "CaIrAl", "space_group": "P4/nmm", "share_of_atoms": 0.4, "formation_energy_eV_per_atom": -0.751, "structure_is_from": "our own calculations"}, {"formula": "CaTa2Ir2", "space_group": "I4/mmm", "share_of_atoms": 0.333, "formation_energy_eV_per_atom": -0.604, "structure_is_from": "OQMD"}, {"formula": "Ir2TaAl", "space_group": "P4/mmm", "share_of_atoms": 0.267, "formation_energy_eV_per_atom": -0.901, "structure_is_from": "Alexandria"}], "energy_above_that_mixture_meV_per_atom": 5}, "notes_on_the_results": {"notes": ["The formation energy is relative to fcc Ca, bcc Ta, fcc Ir and fcc Al.", "The relaxed crystal is itself among the listed phases, one from Alexandria.", "No lower state came from starting with parallel or opposed spins."]}, "run_times": {"relaxation_and_ground_state": ["The learned potential PET-MAD, first guess at the structure, which DFT may not use (5 atoms): 11 s on 4 vCPUs (AMD EPYC).", "r²SCAN single point, 10 runs: from 6 s (5 atoms, 400 k-points, light settings) to 27 s (10 atoms, 200 k-points, spin-polarised, light settings) on 4 vCPUs (AMD EPYC), summing to 2.0 min.", "r²SCAN single point (10 atoms, 288 k-points, spin-polarised, light settings): 17 s on 16 vCPUs (AMD EPYC).", "r²SCAN relaxation (5 atoms, 400 k-points, 5 steps): 12 s on 4 vCPUs (AMD EPYC).", "r²SCAN single point with band energies (5 atoms, 512 k-points, bands at 187 k-points): 21 s on 4 vCPUs (AMD EPYC).", "r²SCAN single point with density of states (5 atoms, 243 k-points, 1,944-point k-mesh for the density of states): 14 s on 4 vCPUs (AMD EPYC).", "r²SCAN+SOC single point with density of states (5 atoms, 243 k-points, 1,944-point k-mesh for the density of states): 12 s on 16 vCPUs (AMD EPYC).", "Together these used 20 vCPU-minutes."]}}